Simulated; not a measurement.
{"formula": "C12H16Cl5N2Sb", "space_group": "P-1", "property": "Bader charges", "method": {"name": "r²SCAN+rVV10, with Bader's analysis of the density", "program": "our DFT code", "known_error": "In our tests on over 100 crystals, our DFT code's and VASP's mean charges of an element differed by 0.01 e in the median, and by about 0.3 e at most, in perchlorates, where our DFT code's match a calculation with all the electrons."}, "notes": ["Sites are numbered by element in the order of the structure's list, and are given only where an element's atoms differ by 0.05 e or more.", "A Bader charge is not an oxidation state: in a salt it's usually smaller, and in an alloy it also counts how the atoms share the space.", "Our own script averages the atoms' charges, and gives any maximum of the density on a bond between two like atoms of a non-metal or metalloid to those atoms.", "The values leave out spin–orbit coupling.", "The remaining notes are on the crystal's structure and ground state.", "In a crystal of molecules, the gap in r²SCAN+rVV10 was typically 35 to 45% narrower than by G₀W₀ in our tests."], "structure": {"cell": {"a": 9.002, "b": 10.258, "c": 10.254, "alpha": 99.06, "beta": 110.68, "gamma": 96.91}, "sites": [["N", "2i", 0.1396, 0.4258, 0.3513], ["N", "2i", 0.2815, 0.1593, 0.109], ["H", "2i", 0.0171, -0.0065, 0.391], ["H", "2i", 0.0333, 0.4926, 0.7871], ["H", "2i", 0.0595, 0.1355, 0.7637], ["H", "2i", 0.0893, 0.8397, 0.8951], ["H", "2i", 0.1033, 0.2303, 0.5713], ["H", "2i", 0.1091, 0.267, 0.0143], ["H", "2i", 0.1532, 0.9935, 0.7585], ["H", "2i", 0.2292, 0.4674, 0.321], ["H", "2i", 0.1827, 0.7503, 0.414], ["H", "2i", 0.2537, 0.5976, 0.7199], ["H", "2i", 0.2727, 0.9407, 0.314], ["H", "2i", 0.2526, 0.8708, 0.5758], ["H", "2i", 0.3076, 0.3418, 0.4917], ["H", "2i", 0.36, 0.2024, 0.0686], ["H", "2i", 0.334, 0.7223, 0.5683], ["H", "2i", 0.45, 0.0493, 0.2058], ["Sb", "2i", 0.4281, 0.6443, 0.1267], ["C", "2i", 0.0124, 0.5554, 0.7094], ["C", "2i", 0.0297, 0.1342, 0.1323], ["C", "2i", 0.0372, 0.0263, 0.7256], ["C", "2i", 0.0658, 0.2884, 0.4899], ["C", "2i", 0.0759, 0.0417, 0.2184], ["C", "2i", 0.095, 0.6956, 0.5707], ["C", "2i", 0.1359, 0.1933, 0.0799], ["C", "2i", 0.1319, 0.6149, 0.6713], ["C", "2i", 0.1815, 0.3496, 0.4488], ["C", "2i", 0.2308, 0.0122, 0.2488], ["C", "2i", 0.2234, 0.7625, 0.5298], ["C", "2i", 0.3314, 0.0711, 0.1912], ["Cl", "2i", 0.152, 0.6636, 0.1386], ["Cl", "2i", 0.2783, 0.3754, 0.8847], ["Cl", "2i", 0.4027, 0.8234, 0.966], ["Cl", "2i", 0.4366, 0.1699, 0.6614], ["Cl", "2i", 0.4625, 0.4707, 0.299]], "relaxed_in": "r²SCAN+rVV10", "starting_structure": "a measured one from the Crystallography Open Database"}, "values": {"mean_charges_e": {"N": -1.37, "H": 0.16, "Sb": 1.69, "C": 0.16, "Cl": -0.67}, "charges_of_unlike_sites_e": {"H1": 0.03, "H2": 0.18, "H3": 0.08, "H4": 0.13, "H5": 0.1, "H6": 0.17, "H7": 0.05, "H8": 0.51, "H9": 0.07, "H10": 0.13, "H11": 0.11, "H12": 0.05, "H13": 0.17, "H14": 0.51, "H15": 0.06, "H16": 0.16, "C1": 0.46, "C2": 0.01, "C3": -0.03, "C4": 0.01, "C5": 0.0, "C6": 0.0, "C7": 0.47, "C8": 0.03, "C9": 0.47, "C10": 0.03, "C11": -0.04, "C12": 0.49, "Cl1": -0.66, "Cl2": -0.69, "Cl3": -0.68, "Cl4": -0.62, "Cl5": -0.69}, "mean_basin_volumes_Å3": {"N": 13.3, "H": 5.8, "Sb": 19.5, "C": 10.2, "Cl": 33.1}}, "ground_state": {"method": "r²SCAN+rVV10", "program": "our DFT code", "energy_above_hull_meV_per_atom": 126, "magnetic_order": "none"}, "notes_on_the_results": {"notes": ["The remaining notes are on the crystal's structure and ground state.", "Its volume ends 7% smaller than in the measured structure from which it began. The calculation leaves out thermal and zero-point expansion."]}, "run_times": {"this_property": ["Our DFT code, r²SCAN+rVV10 single point with Bader charges (72 atoms, 48 k-points): 76 s on 16 vCPUs (Intel Xeon)."]}}